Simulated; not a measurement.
{"formula": "BiZnF5", "space_group": "C2/c", "property": "refractive index and optical absorption", "method": {"name": "r²SCAN with spin–orbit coupling, by independent particles, with the shift that would give HSE06's gap without the coupling, and without excitons, local fields or phonons", "program": "dft", "known_error": "In our tests it missed 15 measured gaps of compounds of Tl, Pb or Bi by 0.4 eV on average, mostly too low, and eight refractive indices were 4% too high."}, "notes": ["Each transition is smeared by 0.1 eV, which limits how well an onset is placed.", "The remaining notes are on the crystal's structure and ground state.", "Without spin–orbit coupling, the gap in r²SCAN of a compound of Pb, Bi or Po can be far wider than the real one, as it is in PbTe and Bi₂Te₃.", "With spin–orbit coupling a gap in r²SCAN is usually too narrow, so it needn't be nearer the real one than the gap without."], "caution": "The crystal's structure or ground state is in some doubt; see the notes after the results.", "structure": {"cell": {"a": 9.16, "b": 6.74, "c": 7.724, "beta": 114.88}, "sites": [["Bi", "4e", 0, 0.4465, 0.25], ["Zn", "4a", 0, 0, 0], ["F", "4e", 0, 0.0918, 0.25], ["F", "8f", 0.0033, 0.3071, 0.9582], ["F", "8f", 0.2357, 0.0091, 0.6194]], "relaxed_in": "r²SCAN", "starting_structure": "a calculated one from the Alexandria database"}, "values": {"refractive_index_at_long_wavelengths": 1.65, "electronic_permittivity": 2.71, "refractive_index_at_589_nm": 1.67, "refractive_index_at_589_nm_by_polarisation": {"along c": 1.66, "along b": 1.66, "perpendicular to the bc plane": 1.7}, "birefringence_at_long_wavelengths": 0.038, "birefringence_at_589_nm": 0.043, "abbe_number": 35, "onset_of_direct_absorption_at_1_per_μm_eV": 5.41, "onset_above_band_gap_eV": 0.36, "onset_of_direct_absorption_at_10_per_μm_eV": 5.55, "direct_absorption_at_589_nm_per_μm": 0, "efficiency_of_an_ideal_solar_cell_0.5_μm_thick_by_direct_absorption_percent": 0.0}, "ground_state": {"method": "r²SCAN", "program": "dft", "energy_above_hull_meV_per_atom": 61, "magnetic_order": "none"}, "notes_on_the_results": {"notes": ["Every transition is moved up by 1.17 eV, which without the coupling would make the least direct gap 5.64 eV, as in HSE06. The coupling narrows r²SCAN's least direct gap by 0.59 eV, to 3.88 eV, which the shift makes 5.05 eV. It narrows r²SCAN's band gap by 0.59 eV, and the same change turns the 5.64 eV in HSE06 into 5.05 eV.", "Direct absorption that is under 1 per μm, but can still matter in a thick piece, begins at the least direct gap of 5.05 eV.", "Some polarisation reaches 1 per μm at 5.34 eV, and at 5.46 eV all of them do, a spread of 0.11 eV. The first polarisation lies nearly perpendicular to the ab plane and the last along b, 90° apart.", "Up to 12 eV, the mean ε₂, smoothed, has peaks of 2.4 at 5.8 eV, 3.4 at 7.8 eV and 2.9 at 8.7 eV.", "Without the coupling, by the same functional and shift, absorption would reach 1 per μm at 6.30 eV, which is 0.66 eV above its band gap of 5.64 eV; the spread between polarisations would be 0.19 eV; the index at 589 nm would be 1.64; the Abbe number would be 43.4; a film's efficiency would be 0.0%.", "The remaining notes are on the crystal's structure and ground state.", "Learned potentials relaxed some other structures of this formula and put them higher, and DFT didn't calculate them, so one may still be lower."]}, "run_times": {"this_property": ["r²SCAN single point (14 atoms, 48 k-points): 8 s on 4 vCPUs (AMD EPYC).", "HSE06 single point with band energies (14 atoms, 30 k-points, bands at 4 k-points): 15 s on 16 vCPUs (AMD EPYC).", "r²SCAN+SOC single point with band energies (14 atoms, 48 k-points, with a search for the band edges over many further k-points): 10 s on 16 vCPUs (AMD EPYC).", "r²SCAN+SOC single point with independent-particle optics (14 atoms, 75 k-points, 2,025-point k-mesh for the optics, 92 empty bands): 20 min on 32 vCPUs (AMD EPYC).", "r²SCAN single point with independent-particle optics (14 atoms, 75 k-points, 2,025-point k-mesh for the optics, 46 empty bands): 3.0 min on 16 vCPUs (AMD EPYC).", "r²SCAN single point with independent-particle optics (14 atoms, 75 k-points, 46 empty bands): 3.4 min on 4 vCPUs (AMD EPYC).", "Together these used 12 vCPU-hours."]}}